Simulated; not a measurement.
{"formula": "Na2SO4", "space_group": "Cmcm", "property": "infrared spectrum", "method": {"name": "r²SCAN, from the harmonic vibrations at Γ and the Born charges", "program": "dft", "known_error": "In our tests of r²SCAN on 200 measured infrared and Raman lines of 41 crystals, half of the frequencies were within 1.6% and nine in ten within 7%, soft ones worst, but no intensity was compared with a measurement."}, "notes": ["By symmetry, the optical modes are 6Ag + 5B1g + 2B2g + 5B3g, seen in Raman spectra alone; 6B1u + 7B2u + 5B3u, seen in infrared spectra alone; and 3Au, seen in neither.", "Only a few kinds of bond are examined in naming a mode's motion, so it may also stretch others.", "The lines are at their harmonic, transverse frequencies. Stability away from Γ wasn't calculated. Intensities are areas, averaged over directions and for a mole of the formula as it's written. A relative one has the largest as 100, and is null where symmetry forbids the line. Brackets give the direction of the field that is absorbed. Only the main shares of the kinetic energy are given.", "The remaining notes are on the crystal's structure and ground state.", "The gap in r²SCAN is typically 20 to 30% too narrow, by our tests."], "caution": "Some of these results are doubtful; see the notes after them.", "structure": {"cell": {"a": 5.599, "b": 8.876, "c": 6.934}, "sites": [["Na", "4a", 0, 0, 0], ["Na", "4c", 0, 0.3112, 0.25], ["S", "4c", 0, 0.65, 0.25], ["O", "8f", 0, 0.2541, 0.5767], ["O", "8g", 0.216, 0.5517, 0.25]], "relaxed_in": "r²SCAN", "starting_structure": "a measured one from the Crystallography Open Database"}, "values": {"infrared_active_lines": 18, "strongest_line_cm-1": 1137, "its_intensity_km_per_mol": 740, "total_intensity_km_per_mol": 2866, "highest_polar_longitudinal_frequency_cm-1": 1224, "lines": [{"frequency_cm-1": 28, "symmetry": "B3u (∥ a)", "relative_intensity": 8, "raman_active": false, "kinetic_energy": "O 68%, Na 30%", "motion": "turns SO₄ groups"}, {"frequency_cm-1": 62, "symmetry": "B3g", "relative_intensity": null, "raman_active": true, "kinetic_energy": "O 55%, Na 31%"}, {"frequency_cm-1": 69, "symmetry": "B1g", "relative_intensity": null, "raman_active": true, "kinetic_energy": "Na 61%, O 37%"}, {"frequency_cm-1": 101, "symmetry": "Au", "relative_intensity": null, "raman_active": false, "kinetic_energy": "O 87%", "motion": "turns SO₄ groups"}, {"frequency_cm-1": 122, "symmetry": "B1u (∥ c)", "relative_intensity": 0, "raman_active": false, "kinetic_energy": "O 57%, Na 43%", "motion": "turns SO₄ groups"}, {"frequency_cm-1": 128, "symmetry": "B3u (∥ a)", "relative_intensity": 4, "raman_active": false, "kinetic_energy": "Na 61%, O 37%"}, {"frequency_cm-1": 128, "symmetry": "Ag", "relative_intensity": null, "raman_active": true, "kinetic_energy": "O 54%, S 28%, Na 18%", "motion": "shifts SO₄ groups"}, {"frequency_cm-1": 135, "symmetry": "B1g", "relative_intensity": null, "raman_active": true, "kinetic_energy": "O 57%, Na 38%"}, {"frequency_cm-1": 160, "symmetry": "B1g", "relative_intensity": null, "raman_active": true, "kinetic_energy": "O 74%, S 26%", "motion": "shifts SO₄ groups"}, {"frequency_cm-1": 173, "symmetry": "Au", "relative_intensity": null, "raman_active": false, "kinetic_energy": "Na 86%"}, {"frequency_cm-1": 173, "symmetry": "B2g", "relative_intensity": null, "raman_active": true, "kinetic_energy": "O 100%", "motion": "turns SO₄ groups"}, {"frequency_cm-1": 182, "symmetry": "Ag", "relative_intensity": null, "raman_active": true, "kinetic_energy": "Na 81%"}, {"frequency_cm-1": 184, "symmetry": "B3g", "relative_intensity": null, "raman_active": true, "kinetic_energy": "O 77%, S 22%", "motion": "shifts SO₄ groups"}, {"frequency_cm-1": 185, "symmetry": "B2u (∥ b)", "relative_intensity": 13, "raman_active": false, "kinetic_energy": "Na 82%"}, {"frequency_cm-1": 196, "symmetry": "B3u (∥ a)", "relative_intensity": 15, "raman_active": false, "kinetic_energy": "Na 77%, O 20%"}, {"frequency_cm-1": 205, "symmetry": "B1u (∥ c)", "relative_intensity": 5, "raman_active": false, "kinetic_energy": "Na 84%"}, {"frequency_cm-1": 231, "symmetry": "B1u (∥ c)", "relative_intensity": 13, "raman_active": false, "kinetic_energy": "Na 79%, O 17%"}, {"frequency_cm-1": 236, "symmetry": "B2u (∥ b)", "relative_intensity": 0, "raman_active": false, "kinetic_energy": "Na 100%"}, {"frequency_cm-1": 243, "symmetry": "B1u (∥ c)", "relative_intensity": 2, "raman_active": false, "kinetic_energy": "Na 61%, O 38%"}, {"frequency_cm-1": 246, "symmetry": "B2u (∥ b)", "relative_intensity": 11, "raman_active": false, "kinetic_energy": "Na 86%"}, {"frequency_cm-1": 255, "symmetry": "B3g", "relative_intensity": null, "raman_active": true, "kinetic_energy": "Na 67%, O 32%"}, {"frequency_cm-1": 441, "symmetry": "Au", "relative_intensity": null, "raman_active": false, "kinetic_energy": "O 100%", "motion": "bends SO₄ groups"}, {"frequency_cm-1": 452, "symmetry": "B2g", "relative_intensity": null, "raman_active": true, "kinetic_energy": "O 100%", "motion": "bends SO₄ groups"}, {"frequency_cm-1": 462, "symmetry": "Ag", "relative_intensity": null, "raman_active": true, "kinetic_energy": "O 100%", "motion": "bends SO₄ groups"}, {"frequency_cm-1": 472, "symmetry": "B2u (∥ b)", "relative_intensity": 0, "raman_active": false, "kinetic_energy": "O 99%", "motion": "bends SO₄ groups"}, {"frequency_cm-1": 597, "symmetry": "B3u (∥ a)", "relative_intensity": 6, "raman_active": false, "kinetic_energy": "O 75%, S 24%", "motion": "bends SO₄ groups"}, {"frequency_cm-1": 602, "symmetry": "B1g", "relative_intensity": null, "raman_active": true, "kinetic_energy": "O 77%, S 23%", "motion": "bends SO₄ groups"}, {"frequency_cm-1": 612, "symmetry": "B1u (∥ c)", "relative_intensity": 12, "raman_active": false, "kinetic_energy": "O 75%, S 24%", "motion": "bends SO₄ groups"}, {"frequency_cm-1": 623, "symmetry": "B2u (∥ b)", "relative_intensity": 11, "raman_active": false, "kinetic_energy": "O 76%, S 24%", "motion": "bends SO₄ groups"}, {"frequency_cm-1": 628, "symmetry": "Ag", "relative_intensity": null, "raman_active": true, "kinetic_energy": "O 77%, S 23%", "motion": "bends SO₄ groups"}, {"frequency_cm-1": 629, "symmetry": "B3g", "relative_intensity": null, "raman_active": true, "kinetic_energy": "O 81%, S 18%", "motion": "bends SO₄ groups"}, {"frequency_cm-1": 988, "symmetry": "B2u (∥ b)", "relative_intensity": 4, "raman_active": false, "kinetic_energy": "O 98%", "motion": "stretches S–O symmetrically"}, {"frequency_cm-1": 989, "symmetry": "Ag", "relative_intensity": null, "raman_active": true, "kinetic_energy": "O 98%", "motion": "stretches S–O symmetrically"}, {"frequency_cm-1": 1069, "symmetry": "B1g", "relative_intensity": null, "raman_active": true, "kinetic_energy": "O 56%, S 44%", "motion": "stretches S–O antisymmetrically"}, {"frequency_cm-1": 1087, "symmetry": "B3u (∥ a)", "relative_intensity": 94, "raman_active": false, "kinetic_energy": "O 54%, S 46%", "motion": "stretches S–O antisymmetrically"}, {"frequency_cm-1": 1131, "symmetry": "Ag", "relative_intensity": null, "raman_active": true, "kinetic_energy": "O 57%, S 43%", "motion": "stretches S–O antisymmetrically"}, {"frequency_cm-1": 1137, "symmetry": "B2u (∥ b)", "relative_intensity": 89, "raman_active": false, "kinetic_energy": "O 58%, S 42%", "motion": "stretches S–O antisymmetrically"}, {"frequency_cm-1": 1137, "symmetry": "B1u (∥ c)", "relative_intensity": 100, "raman_active": false, "kinetic_energy": "O 57%, S 43%", "motion": "stretches S–O antisymmetrically"}, {"frequency_cm-1": 1202, "symmetry": "B3g", "relative_intensity": null, "raman_active": true, "kinetic_energy": "O 55%, S 45%", "motion": "stretches S–O antisymmetrically"}]}, "ground_state": {"method": "r²SCAN", "program": "dft", "energy_above_hull_meV_per_atom": 0, "magnetic_order": "none"}, "notes_on_the_results": {"notes": ["The second strongest line, at 1087 cm⁻¹, is 94% as strong as the strongest, so a small error could make them change places.", "The Born charges, as means over directions and each element's atoms, are 1.12 for Na, 3.24 for S and −1.37 for O. A line's dipole needn't follow from the mean Born charges, since their principal values run from −2.14 to −0.94 for O.", "The polar mode at 28 cm⁻¹ is so soft that a small error in the forces would move it far.", "The lowest vibration at Γ, at 28 cm⁻¹, is too near zero to tell whether the crystal would distort."]}, "run_times": {"this_property": ["r²SCAN DFPT Γ-point phonons, permittivity and Born charges with their ground state (14 atoms, 60 k-points, further k-points of its own for the field's response): 24 s on 16 vCPUs (Intel Xeon)."]}}